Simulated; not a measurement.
{"formula": "EuOs4Sb12", "space_group": "Im-3", "property": "the elastic constants, and the bulk, shear and Young's moduli, in HSE06", "method": {"name": "small strains in HSE06, starting from the crystal as relaxed in HSE06", "program": "dft", "run_in": "HSE06", "as_run": ["The DFT code strained the relaxed crystal in HSE06. Its stresses aren't corrected for its coarse k-mesh, since r²SCAN may not hold this insulator's state."], "in_general": "The crystal is relaxed in HSE06, with D3 dispersion if its ground state is in HSE06+D3 or has layers, chains or molecules, and strained slightly along each independent direction, in its magnetic order. Each cell's atoms are relaxed on a coarse k-mesh, and r²SCAN's change of stress on a fine one corrects for that, except in magnetic, correlated or nearly gapless insulators. The moduli are Hill's means at 0 K. The DFT code relaxes the crystal and each strained cell's atoms, and gives the stresses. Our own scripts combine them and fit the constants."}, "notes": ["The DFT code strained the relaxed crystal in HSE06. Its stresses aren't corrected for its coarse k-mesh, since r²SCAN may not hold this insulator's state."], "structure": {"cell": {"a": 9.315}, "sites": [["Eu", "2a", 0, 0, 0], ["Os", "8c", 0.25, 0.25, 0.25], ["Sb", "24g", 0, 0.1577, 0.3433]], "relaxed_in": "HSE06", "starting_structure": "a calculated one from the Materials Project"}, "values": {"bulk_modulus_in_HSE06_in_GPa": 116, "shear_modulus_in_HSE06_in_GPa": 65, "Young's_modulus_in_HSE06_in_GPa": 165}, "notes_on_the_results": {"notes": ["Elastic constants in GPa (atoms relaxed under strains of about 1%): C₁₁ = 234, C₁₂ = 56.7, C₄₄ = 53.0.", "A polycrystal, by Hill's mean: bulk modulus 116 GPa, shear modulus 65.2 GPa, Young's modulus 165 GPa, Poisson's ratio 0.26."]}, "run_times": {"this_calculation": ["HSE06 relaxation in a fixed cell for the elastic constants, 3 runs (34 atoms, 4 k-points, spin-polarised): from 40 s (3 steps) to 72 s (5 steps) on 32 vCPUs, summing to 3.0 min."]}}